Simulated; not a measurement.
{"material": "HfO2 with Mn on 3.12% of the cation sites and compensating vacancies on 1.56% of the O sites, stress-free", "series": ["HfO2 with 1 X on cation sites and 1 anion vacancy, in a cell of 32 formula units, stress-free: the element X changes", "Fluorite oxides with 1 Mn on cation sites and 1 anion vacancy, in a cell of 32 formula units, stress-free: the host changes", "HfO2 with n Mn on cation sites and n anion vacancies, in a cell of 32 formula units, stress-free: the number n changes"], "method": "Plane-wave PAW DFT in our DFT code, with static nuclei, in a neutral periodic cell of 32 formula units, Hf31MnO63. Structures were searched with the learned potential PET-MAD, which also proposed the steps, and relaxed on r²SCAN+rVV10's forces at the k-point (¼, ¼, ¼). Values in r²SCAN, PBEsol and LDA are each relaxed again in that functional, on its own lattice, and HSE06's are single points on the r²SCAN+rVV10 structures. Energies, gaps and charges are taken on four k-points that include Γ, after a search for lower electronic states, which also tries spin in the main method, and in the others if the gap is narrow. A gap is between the last filled and the first empty level there, a defect's included. The smooth cutoff is centred at 570 eV, or 510 eV in HSE06. The cell's edges are free and its angles held, but for the monoclinic phase's own. The polar phase's long axis is a, its polar and spacer layers alternate along b, and its polar axis is c. Space groups are those of the pure oxides. Each phase was tested for a plateau by relaxing its atoms further, towards 0.001 eV/Å, and then its cell if they moved, and any fall of over 0.5 meV per formula unit was kept. The cations are in one fixed quasi-random arrangement. The moments of Mn start high and parallel, and there is no Hubbard U. Coordinations are Hoppe's effective ones, with their weighted bond lengths. PET-MAD tried each compensating vacancy or guest anion on each site in turn, separately in each stress-free phase. The search for the tetragonal phase leans against forms in which Hf and Zr lose their eighth bond, and of two searches for a sevenfold phase, one that keeps it whole is preferred to one that half collapses. Two cells' levels are lined up by the mean electrostatic potential at their O atoms. There is no vibrational, surface or interface energy.", "known_errors": ["The checks against measurements give mean differences, for r²SCAN+rVV10 unless another method is named. Our marks were set beforehand. A value's is in brackets, and changes between compositions or stresses have to be within 50% of their size, with 80% going the right way.", "The polar phase's lattice constants, against measured ones of HfO2 with Ce, Y or Zr and of ZrO2: 0.6% off on 16 values (mark 1%). This met our marks.", "The HSE06 gap, against a film of Hf0.5Zr0.5O2: 6% too high on 1 value (mark 10%). This met our marks.", "The tetragonal phase's energy over the monoclinic's at 0 K, against the heats of that change in hot HfO2 and ZrO2: 28% too high on 2 values (mark 30%); the change is 98% off. This missed our marks.", "Whether the dopants with which one lab found a high remanent polarisation (Y, La, Sr, Ba, Nd, Sm and Er) favour polar over monoclinic HfO2, at 6.25%, more than those with a low one (Al, Ga, In, Mg, Co and Ni): 42 of 42 pairs go the right way. This met our marks. The order within either group wasn't tested.", "Which way HfO2's phases move with more Y, Sr, Ba, Mg or Ce, against experiment: 5 of 6 go the right way. This met our marks. The wrong one is Mg's.", "Other dopants weren't checked, nor the effects of vacancies or strain.", "VASP's r²SCAN+rVV10 differs by 6% on 23 energies (of 36 meV per formula unit on average).", "In undoped crystals, on 33 energies (of 47 meV per formula unit on average), the differences from the RPA are 6% for r²SCAN+rVV10, 33% for r²SCAN, 13% for PBEsol, 35% for LDA and 50% for HSE06.", "A doped cell's stress-free phases are searched twice, the second time harder. So a lower form may remain.", "Another quasi-random arrangement of the dopants changed 84 energies between phases by 24% on average, and 28 meV per formula unit at most."], "energy_over_the_polar_phase_meV_per_formula_unit": {"monoclinic (P2₁/c)": {"r²SCAN+rVV10": -44.1, "r²SCAN": -61.1, "PBEsol": -59.5, "LDA": -48.6, "HSE06": -69.7, "methods_agree_on_the_sign": "yes"}, "antipolar orthorhombic (Pbca)": {"r²SCAN+rVV10": -16.5, "r²SCAN": -13.2, "PBEsol": -13.3, "LDA": -15.0, "HSE06": -11.0, "methods_agree_on_the_sign": "yes"}, "tetragonal (P4₂/nmc)": {"r²SCAN+rVV10": 62.8, "r²SCAN": 61.8, "PBEsol": 57.0, "LDA": 52.0, "HSE06": 57.7, "methods_agree_on_the_sign": "yes"}, "non-polar orthorhombic (Pbcn)": {"r²SCAN+rVV10": 80.9, "r²SCAN": 37.1, "PBEsol": 75.2, "LDA": 132.7, "HSE06": 14.6, "methods_agree_on_the_sign": "yes"}}, "lowest_of_these": {"r²SCAN+rVV10": "monoclinic", "r²SCAN": "monoclinic", "PBEsol": "monoclinic", "LDA": "monoclinic", "HSE06": "monoclinic"}, "changes": {"from": "HfO2, stress-free", "the monoclinic (P2₁/c) phase's energy over the polar phase's, in meV per formula unit": {"r²SCAN+rVV10": 0.1, "r²SCAN": 0.6, "PBEsol": 1.3, "LDA": 1.0, "HSE06": -0.4, "methods_agree_on_the_sign": "too close to tell"}, "the antipolar orthorhombic (Pbca) phase's energy over the polar phase's, in meV per formula unit": {"r²SCAN+rVV10": 3.3, "r²SCAN": 2.8, "PBEsol": 3.4, "LDA": 3.6, "HSE06": 2.4, "methods_agree_on_the_sign": "yes"}, "the tetragonal (P4₂/nmc) phase's energy over the polar phase's, in meV per formula unit": {"r²SCAN+rVV10": -18.5, "r²SCAN": -20.9, "PBEsol": -18.3, "LDA": -16.3, "HSE06": -19.5, "methods_agree_on_the_sign": "yes"}, "the non-polar orthorhombic (Pbcn) phase's energy over the polar phase's, in meV per formula unit": {"r²SCAN+rVV10": 15.0, "r²SCAN": 16.7, "PBEsol": 12.6, "LDA": 9.7, "HSE06": 18.7, "methods_agree_on_the_sign": "yes"}, "the polar phase's gap, in eV": {"r²SCAN+rVV10": -2.83, "r²SCAN": -2.72, "PBEsol": -2.88, "LDA": -3.23, "HSE06": -2.46, "methods_agree_on_the_sign": "yes"}, "the polar phase's last filled and first empty levels, in eV": {"HSE06": [1.52, -0.95]}}, "phases": {"polar orthorhombic (Pca2₁)": {"search": "PET-MAD relaxed 91 starts, of which 91 kept this phase, and r²SCAN+rVV10 refined 8.", "r²SCAN+rVV10": {"a_b_c_A": [5.227, 5.015, 5.056], "volume_per_cation_site_A3": 33.13, "by_element": {"Mn": {"coordination": 5.6, "bond_A": 2.162, "bader_charge_e": 1.5}, "Hf": {"coordination": 6.7, "bond_A": 2.128, "bader_charge_e": 2.73}, "O": {"coordination": 3.4, "bond_A": 2.128, "bader_charge_e": -1.37}}, "mean_anion_shifts_from_fluorite_A": {"tetragonal_along_a": 0.342, "polar_along_c": 0.277, "antipolar_along_c": 0.28}, "moment_muB": 5.0, "rms_shift_from_the_pure_phase_A": 0.07}, "r²SCAN": {"a_b_c_A": [5.242, 5.028, 5.072]}, "PBEsol": {"a_b_c_A": [5.224, 5.014, 5.054]}, "LDA": {"a_b_c_A": [5.177, 4.973, 5.009]}, "gap_eV": {"r²SCAN+rVV10": 2.15, "r²SCAN": 2.26, "PBEsol": 1.5, "LDA": 1.14, "HSE06": 3.68}, "lowest_sites_found": [{"what": "anion vacancy", "bonded_sites": ["Hf", "Hf", "Mn"], "nearest_dopant_A": 2.0}]}, "monoclinic (P2₁/c)": {"search": "PET-MAD relaxed 91 starts, of which 91 kept this phase, and r²SCAN+rVV10 refined 4.", "r²SCAN+rVV10": {"a_b_c_A": [5.266, 5.096, 5.177], "angles_deg": [90.0, 90.0, 99.4], "volume_per_cation_site_A3": 34.27, "by_element": {"Mn": {"coordination": 5.7, "bond_A": 2.163, "bader_charge_e": 1.51}, "Hf": {"coordination": 6.7, "bond_A": 2.123, "bader_charge_e": 2.72}, "O": {"coordination": 3.4, "bond_A": 2.125, "bader_charge_e": -1.36}}, "moment_muB": 5.0}, "r²SCAN": {"a_b_c_A": [5.296, 5.119, 5.177], "angles_deg": [90.0, 90.0, 99.6]}, "PBEsol": {"a_b_c_A": [5.274, 5.102, 5.171], "angles_deg": [90.0, 90.0, 99.7]}, "LDA": {"a_b_c_A": [5.224, 5.057, 5.131], "angles_deg": [90.0, 90.0, 99.8]}, "gap_eV": {"r²SCAN+rVV10": 2.27, "r²SCAN": 2.41, "PBEsol": 1.55, "LDA": 1.14, "HSE06": 3.89}, "last_filled_and_first_empty_levels'_shifts_from_the_polar_phase_eV": {"HSE06": [-0.02, 0.2]}, "lowest_sites_found": [{"what": "anion vacancy", "bonded_sites": ["Hf", "Hf", "Mn"], "nearest_dopant_A": 2.1}]}, "antipolar orthorhombic (Pbca)": {"search": "PET-MAD relaxed 91 starts, of which 91 kept this phase, and r²SCAN+rVV10 refined 13.", "r²SCAN+rVV10": {"a_b_c_A": [5.217, 4.989, 5.06], "volume_per_cation_site_A3": 32.93, "by_element": {"Mn": {"coordination": 5.9, "bond_A": 2.182, "bader_charge_e": 1.5}, "Hf": {"coordination": 6.8, "bond_A": 2.13, "bader_charge_e": 2.73}, "O": {"coordination": 3.4, "bond_A": 2.13, "bader_charge_e": -1.37}}, "moment_muB": 5.0}, "r²SCAN": {"a_b_c_A": [5.227, 5.004, 5.076]}, "PBEsol": {"a_b_c_A": [5.215, 4.989, 5.058]}, "LDA": {"a_b_c_A": [5.173, 4.946, 5.013]}, "gap_eV": {"r²SCAN+rVV10": 2.29, "r²SCAN": 2.45, "PBEsol": 1.61, "LDA": 1.21, "HSE06": 3.87}, "last_filled_and_first_empty_levels'_shifts_from_the_polar_phase_eV": {"HSE06": [-0.17, 0.02]}, "lowest_sites_found": [{"what": "anion vacancy", "bonded_sites": ["Hf", "Hf", "Mn"], "nearest_dopant_A": 2.0}]}, "tetragonal (P4₂/nmc)": {"search": "PET-MAD relaxed 91 starts, of which 91 kept this phase, and r²SCAN+rVV10 refined 12.", "r²SCAN+rVV10": {"a_b_c_A": [5.166, 5.057, 5.055], "volume_per_cation_site_A3": 33.02, "by_element": {"Mn": {"coordination": 4.9, "bond_A": 2.138, "bader_charge_e": 1.51}, "Hf": {"coordination": 6.6, "bond_A": 2.132, "bader_charge_e": 2.74}, "O": {"coordination": 3.3, "bond_A": 2.133, "bader_charge_e": -1.37}}, "moment_muB": 5.0, "rms_shift_from_the_pure_phase_A": 0.18, "share_of_Hf_and_Zr_with_eight_bonds_of_those_that_vacancies_allow": 0.81}, "r²SCAN": {"a_b_c_A": [5.208, 5.081, 5.069]}, "PBEsol": {"a_b_c_A": [5.158, 5.074, 5.054]}, "LDA": {"a_b_c_A": [5.093, 5.006, 5.006]}, "gap_eV": {"r²SCAN+rVV10": 2.83, "r²SCAN": 2.87, "PBEsol": 1.95, "LDA": 1.77, "HSE06": 4.47}, "last_filled_and_first_empty_levels'_shifts_from_the_polar_phase_eV": {"HSE06": [-0.21, 0.58]}, "lowest_sites_found": [{"what": "anion vacancy", "bonded_sites": ["Hf", "Hf", "Hf", "Mn"], "nearest_dopant_A": 2.1}]}, "non-polar orthorhombic (Pbcn)": {"search": "PET-MAD relaxed 91 starts, of which 91 kept this phase, and r²SCAN+rVV10 refined 6.", "r²SCAN+rVV10": {"a_b_c_A": [5.697, 4.908, 5.205], "volume_per_cation_site_A3": 36.39, "by_element": {"Mn": {"coordination": 4.9, "bond_A": 2.093, "bader_charge_e": 1.5}, "Hf": {"coordination": 5.8, "bond_A": 2.077, "bader_charge_e": 2.73}, "O": {"coordination": 2.9, "bond_A": 2.078, "bader_charge_e": -1.37}}, "moment_muB": 5.0}, "r²SCAN": {"a_b_c_A": [5.733, 4.906, 5.227]}, "PBEsol": {"a_b_c_A": [5.705, 4.907, 5.203]}, "LDA": {"a_b_c_A": [5.621, 4.891, 5.146]}, "gap_eV": {"r²SCAN+rVV10": 1.66, "r²SCAN": 1.78, "PBEsol": 1.15, "LDA": 0.79, "HSE06": 3.16}, "last_filled_and_first_empty_levels'_shifts_from_the_polar_phase_eV": {"HSE06": [0.38, -0.14]}, "lowest_sites_found": [{"what": "anion vacancy", "bonded_sites": ["Hf", "Hf", "Mn"], "nearest_dopant_A": 2.0}]}}, "r²SCAN+rVV10_structure_of_the_polar_phase": {"cell_A": [[10.454, 0.0, 0.0], [0.0, 10.029, 0.0], [0.0, 0.0, 10.113]], "fractional_positions": {"Mn": "0.0240 0.0183 0.0107", "Hf": "0.0175 0.0089 0.4972; 0.9851 0.2391 0.2464; 0.9849 0.2394 0.7507; 0.0162 0.5124 0.0019; 0.0177 0.5045 0.4965; 0.9844 0.7424 0.2522; 0.9898 0.7342 0.7335; 0.2321 0.0100 0.2495; 0.2290 0.0098 0.7532; 0.2652 0.2407 0.9982; 0.2668 0.2397 0.4997; 0.2338 0.5097 0.2486; 0.2342 0.5067 0.7513; 0.2641 0.7460 0.9989; 0.2682 0.7429 0.5000; 0.5174 0.0108 0.9990; 0.5178 0.0098 0.4995; 0.4832 0.2410 0.2499; 0.4839 0.2395 0.7484; 0.5111 0.5057 0.0013; 0.5167 0.5084 0.5017; 0.4816 0.7420 0.2514; 0.4825 0.7426 0.7501; 0.7366 0.0120 0.2459; 0.7373 0.0107 0.7480; 0.7688 0.2400 0.9984; 0.7680 0.2408 0.4992; 0.7341 0.5049 0.2528; 0.7340 0.5083 0.7541; 0.7492 0.7372 0.0111; 0.7648 0.7416 0.5008", "O": "0.1364 0.1517 0.1288; 0.1182 0.1468 0.3757; 0.1324 0.1433 0.6234; 0.1254 0.1575 0.8712; 0.0648 0.4143 0.1809; 0.1853 0.4099 0.4296; 0.0673 0.4105 0.6794; 0.1855 0.4167 0.9351; 0.1314 0.6494 0.1239; 0.1181 0.6448 0.3747; 0.1343 0.6433 0.6220; 0.1117 0.6478 0.8723; 0.0671 0.9116 0.1964; 0.1873 0.9128 0.4349; 0.0646 0.9099 0.6794; 0.1712 0.9061 0.9268; 0.3845 0.1050 0.1234; 0.3685 0.1049 0.3745; 0.3832 0.1045 0.6245; 0.3690 0.1023 0.8747; 0.3179 0.3414 0.1811; 0.4355 0.3386 0.4329; 0.3170 0.3395 0.6811; 0.4340 0.3384 0.9285; 0.3813 0.6060 0.1256; 0.3673 0.6050 0.3755; 0.3838 0.6051 0.6257; 0.3635 0.6074 0.8756; 0.3177 0.8416 0.1793; 0.4352 0.8400 0.4308; 0.3155 0.8394 0.6824; 0.4343 0.8415 0.9308; 0.6325 0.1459 0.1233; 0.6191 0.1447 0.3731; 0.6333 0.1460 0.6236; 0.6176 0.1449 0.8740; 0.5658 0.4097 0.1817; 0.6840 0.4101 0.4319; 0.5681 0.4118 0.6841; 0.6858 0.4154 0.9343; 0.6277 0.6414 0.1301; 0.6164 0.6454 0.3776; 0.6351 0.6449 0.6289; 0.6108 0.6439 0.8792; 0.5713 0.9063 0.1755; 0.6857 0.9103 0.4284; 0.5681 0.9103 0.6799; 0.6950 0.9104 0.9297; 0.8808 0.1082 0.1233; 0.8692 0.1036 0.3732; 0.8837 0.1053 0.6220; 0.8657 0.1106 0.8700; 0.8171 0.3399 0.1803; 0.9339 0.3383 0.4283; 0.8158 0.3412 0.6791; 0.9305 0.3506 0.9245; 0.8786 0.6050 0.1245; 0.8661 0.6049 0.3758; 0.8840 0.6004 0.6244; 0.8674 0.6401 0.8776; 0.8209 0.8419 0.1734; 0.9349 0.8358 0.4356; 0.8208 0.8399 0.6834"}}, "notes_on_the_results": {"doubts": ["Of the Hf and Zr that could have eight bonds in the tetragonal cell, fewer keep them in r²SCAN (33%) than in r²SCAN+rVV10 (81%). So that cell has distorted there, and part of the difference between the functionals is one of structure."]}, "run_times": ["one phase's search with PET-MAD, and its r²SCAN+rVV10 relaxations in our DFT code, 10 runs (95 atoms): 945 to 2,897 s each on 8 vCPUs (AMD EPYC, Intel Xeon).", "tighter r²SCAN+rVV10 relaxations of the phases in our DFT code, 5 runs (95 atoms): 127 to 1,023 s each on 8 vCPUs (AMD EPYC, Intel Xeon).", "r²SCAN+rVV10 single points in our DFT code, with a search for lower electronic states and Bader charges (95 atoms): 1,871 s on 16 vCPUs (Intel Xeon).", "the phases, bands and saddle relaxed again in r²SCAN, in our DFT code, with steps from PET-MAD (95 atoms): 11,242 s on 8 vCPUs (Intel Xeon).", "tighter r²SCAN relaxations of the phases in our DFT code (95 atoms): 1,875 s on 8 vCPUs (Intel Xeon).", "r²SCAN single points in our DFT code, with a search for lower electronic states (95 atoms): 2,484 s on 8 vCPUs (AMD EPYC).", "the phases, bands and saddle relaxed again in PBEsol, in our DFT code, with steps from PET-MAD (95 atoms): 6,741 s on 8 vCPUs (Intel Xeon).", "tighter PBEsol relaxations of the phases in our DFT code (95 atoms): 489 s on 8 vCPUs (AMD EPYC).", "PBEsol single points in our DFT code, with a search for lower electronic states (95 atoms): 2,079 s on 8 vCPUs (Intel Xeon).", "the phases, bands and saddle relaxed again in LDA, in our DFT code, with steps from PET-MAD (95 atoms): 4,864 s on 8 vCPUs (AMD EPYC).", "tighter LDA relaxations of the phases in our DFT code (95 atoms): 807 s on 8 vCPUs (Intel Xeon).", "LDA single points in our DFT code, with a search for lower electronic states (95 atoms): 633 s on 16 vCPUs (AMD EPYC).", "HSE06 single points in our DFT code, with a search for lower electronic states (95 atoms): 10,131 s on 16 vCPUs (AMD EPYC).", "r²SCAN+rVV10 single points in our DFT code, with a search for lower electronic states (95 atoms): 961 s on 8 vCPUs (Intel Xeon).", "HSE06 single points in our DFT code, with a search for lower electronic states (95 atoms): 203 s on one H100."]}